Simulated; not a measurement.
{"formula": "Zr2Ni21B6", "space_group": "Fm-3m", "property": "shifts of the vibrations at Γ with pressure", "method": {"name": "harmonic modes at Γ, from force constants by perturbation theory in r²SCAN, in cells with 2% less and more volume, with the shape and atoms relaxed", "program": "The DFT code, with our own scripts for the modes and their slopes", "known_error": "In our only test on a metal, Sb, the slope was nearly twice the measured one, while in 14 insulators without moments, half of 62 measured slopes, all under 10 cm⁻¹ per GPa, were met within 0.4."}, "notes": ["A Grüneisen parameter is −d ln ν/d ln V, and a slope is that times the frequency over the bulk modulus, both at zero pressure and 0 K.", "In our tests, two codes' Grüneisen parameters differed by up to 0.15 for lines above 170 cm⁻¹, and mostly by up to 0.4 for those from 90 to 150, and none under 90 was compared. For a line near 90 cm⁻¹ that pressure softens fast, they were −5.9 and −4.4.", "In our tests on 20 non-magnetic metals in r²SCAN, 1.5 times the k-points along each axis changed the highest line's Grüneisen parameter by 3% or less in 18, and by 10 and 14% in the other two.", "The k-points can move a metal's low modes far: in our tests a denser mesh raised one by half in one metal, and made a large imaginary one real in another."], "caution": "Some of these results are doubtful; see the notes after them.", "values": {"highest_mode_slope_cm-1_per_GPa": 4.1, "highest_mode_gruneisen_parameter": 1.77, "least_gruneisen_parameter_of_modes_from_50_cm-1": 1.24, "modes": [{"frequency_cm-1": 122, "symmetry": "T2g", "allowed_in": "Raman", "gruneisen_parameter": 1.3, "slope_cm-1_per_GPa": 0.7, "kinetic_energy_and_motion": "Zr 54%, Ni 46%"}, {"frequency_cm-1": 132, "symmetry": "T1u", "allowed_in": "infrared", "gruneisen_parameter": 1.7, "slope_cm-1_per_GPa": 0.9, "kinetic_energy_and_motion": "Ni 93%"}, {"frequency_cm-1": 134, "symmetry": "T1g", "allowed_in": "neither Raman nor infrared", "gruneisen_parameter": 1.4, "slope_cm-1_per_GPa": 0.8, "kinetic_energy_and_motion": "Ni 97%"}, {"frequency_cm-1": 150, "symmetry": "Eu", "allowed_in": "neither Raman nor infrared", "gruneisen_parameter": 1.5, "slope_cm-1_per_GPa": 0.9, "kinetic_energy_and_motion": "Ni 100%"}, {"frequency_cm-1": 155, "symmetry": "T2u", "allowed_in": "neither Raman nor infrared", "gruneisen_parameter": 1.6, "slope_cm-1_per_GPa": 1.0, "kinetic_energy_and_motion": "Ni 100%"}, {"frequency_cm-1": 167, "symmetry": "T1g", "allowed_in": "neither Raman nor infrared", "gruneisen_parameter": 2.1, "slope_cm-1_per_GPa": 1.5, "kinetic_energy_and_motion": "Ni 98%"}, {"frequency_cm-1": 172, "symmetry": "A2g", "allowed_in": "neither Raman nor infrared", "gruneisen_parameter": 3.02, "slope_cm-1_per_GPa": 2.1, "kinetic_energy_and_motion": "Ni 100%"}, {"frequency_cm-1": 172, "symmetry": "T1u", "allowed_in": "infrared", "gruneisen_parameter": 1.59, "slope_cm-1_per_GPa": 1.1, "kinetic_energy_and_motion": "Zr 66%, Ni 31%"}, {"frequency_cm-1": 181, "symmetry": "A2u", "allowed_in": "neither Raman nor infrared", "gruneisen_parameter": 1.24, "slope_cm-1_per_GPa": 0.9, "kinetic_energy_and_motion": "Ni 100%"}, {"frequency_cm-1": 185, "symmetry": "Eg", "allowed_in": "Raman", "gruneisen_parameter": 1.61, "slope_cm-1_per_GPa": 1.2, "kinetic_energy_and_motion": "Ni 91%"}, {"frequency_cm-1": 186, "symmetry": "T2g", "allowed_in": "Raman", "gruneisen_parameter": 1.73, "slope_cm-1_per_GPa": 1.3, "kinetic_energy_and_motion": "Ni 94%"}, {"frequency_cm-1": 190, "symmetry": "T2u", "allowed_in": "neither Raman nor infrared", "gruneisen_parameter": 2.47, "slope_cm-1_per_GPa": 1.9, "kinetic_energy_and_motion": "Ni 98%"}, {"frequency_cm-1": 190, "symmetry": "Eu", "allowed_in": "neither Raman nor infrared", "gruneisen_parameter": 2.31, "slope_cm-1_per_GPa": 1.8, "kinetic_energy_and_motion": "Ni 100%"}, {"frequency_cm-1": 191, "symmetry": "T1u", "allowed_in": "infrared", "gruneisen_parameter": 1.75, "slope_cm-1_per_GPa": 1.4, "kinetic_energy_and_motion": "Ni 97%"}, {"frequency_cm-1": 216, "symmetry": "T1g", "allowed_in": "neither Raman nor infrared", "gruneisen_parameter": 1.72, "slope_cm-1_per_GPa": 1.5, "kinetic_energy_and_motion": "Ni 96%"}, {"frequency_cm-1": 222, "symmetry": "T2g", "allowed_in": "Raman", "gruneisen_parameter": 2.07, "slope_cm-1_per_GPa": 1.9, "kinetic_energy_and_motion": "Ni 72%, Zr 27%"}, {"frequency_cm-1": 239, "symmetry": "A2u", "allowed_in": "neither Raman nor infrared", "gruneisen_parameter": 2.11, "slope_cm-1_per_GPa": 2.1, "kinetic_energy_and_motion": "Ni 100%"}, {"frequency_cm-1": 241, "symmetry": "T1u", "allowed_in": "infrared", "gruneisen_parameter": 2.08, "slope_cm-1_per_GPa": 2.1, "kinetic_energy_and_motion": "Ni 98%"}, {"frequency_cm-1": 261, "symmetry": "T1u", "allowed_in": "infrared", "gruneisen_parameter": 2.02, "slope_cm-1_per_GPa": 2.2, "kinetic_energy_and_motion": "Ni 93%"}, {"frequency_cm-1": 261, "symmetry": "T2g", "allowed_in": "Raman", "gruneisen_parameter": 2.15, "slope_cm-1_per_GPa": 2.3, "kinetic_energy_and_motion": "Ni 90%"}, {"frequency_cm-1": 266, "symmetry": "Eg", "allowed_in": "Raman", "gruneisen_parameter": 1.88, "slope_cm-1_per_GPa": 2.1, "kinetic_energy_and_motion": "Ni 97%"}, {"frequency_cm-1": 270, "symmetry": "A1g", "allowed_in": "Raman", "gruneisen_parameter": 1.78, "slope_cm-1_per_GPa": 2.0, "kinetic_energy_and_motion": "Ni 97%"}, {"frequency_cm-1": 272, "symmetry": "T2u", "allowed_in": "neither Raman nor infrared", "gruneisen_parameter": 1.68, "slope_cm-1_per_GPa": 1.9, "kinetic_energy_and_motion": "Ni 96%"}, {"frequency_cm-1": 287, "symmetry": "T2g", "allowed_in": "Raman", "gruneisen_parameter": 1.72, "slope_cm-1_per_GPa": 2.0, "kinetic_energy_and_motion": "Ni 95%"}, {"frequency_cm-1": 294, "symmetry": "T1u", "allowed_in": "infrared", "gruneisen_parameter": 1.66, "slope_cm-1_per_GPa": 2.0, "kinetic_energy_and_motion": "Ni 89%"}, {"frequency_cm-1": 300, "symmetry": "A1g", "allowed_in": "Raman", "gruneisen_parameter": 1.67, "slope_cm-1_per_GPa": 2.1, "kinetic_energy_and_motion": "Ni 100%"}, {"frequency_cm-1": 305, "symmetry": "Eg", "allowed_in": "Raman", "gruneisen_parameter": 1.81, "slope_cm-1_per_GPa": 2.3, "kinetic_energy_and_motion": "Ni 99%"}, {"frequency_cm-1": 461, "symmetry": "Eg", "allowed_in": "Raman", "gruneisen_parameter": 2.08, "slope_cm-1_per_GPa": 4.0, "kinetic_energy_and_motion": "B 86%; stretches Ni–B"}, {"frequency_cm-1": 466, "symmetry": "T1u", "allowed_in": "infrared", "gruneisen_parameter": 2.02, "slope_cm-1_per_GPa": 3.9, "kinetic_energy_and_motion": "B 89%; stretches Ni–B"}, {"frequency_cm-1": 504, "symmetry": "A1g", "allowed_in": "Raman", "gruneisen_parameter": 1.7, "slope_cm-1_per_GPa": 3.6, "kinetic_energy_and_motion": "B 97%; stretches Ni–B"}, {"frequency_cm-1": 510, "symmetry": "T1g", "allowed_in": "neither Raman nor infrared", "gruneisen_parameter": 2.13, "slope_cm-1_per_GPa": 4.5, "kinetic_energy_and_motion": "B 91%; stretches Ni–B"}, {"frequency_cm-1": 540, "symmetry": "T2u", "allowed_in": "neither Raman nor infrared", "gruneisen_parameter": 1.95, "slope_cm-1_per_GPa": 4.3, "kinetic_energy_and_motion": "B 93%; stretches Ni–B"}, {"frequency_cm-1": 552, "symmetry": "T1u", "allowed_in": "infrared", "gruneisen_parameter": 1.82, "slope_cm-1_per_GPa": 4.2, "kinetic_energy_and_motion": "B 96%; stretches Ni–B"}, {"frequency_cm-1": 562, "symmetry": "T2g", "allowed_in": "Raman", "gruneisen_parameter": 1.77, "slope_cm-1_per_GPa": 4.1, "kinetic_energy_and_motion": "B 98%; stretches Ni–B"}], "bulk_modulus_GPa": 241}, "structure": {"cell": {"a": 10.497}, "sites": [["Zr", "8c", 0.25, 0.25, 0.25], ["Ni", "4a", 0, 0, 0], ["Ni", "32f", 0.386, 0.386, 0.386], ["Ni", "48h", 0, 0.1695, 0.1695], ["B", "24e", 0.2686, 0, 0]], "relaxed_in": "r²SCAN", "starting_structure": "a measured one from the Crystallography Open Database"}, "ground_state": {"method": "r²SCAN", "program": "dft", "energy_above_hull_meV_per_atom": 0, "magnetic_order": "none"}, "notes_on_the_results": {"notes": ["If it's really a metal, free electrons largely hide the infrared lines.", "A separate calculation of its harmonic spectrum, by frozen waves, found no imaginary mode at its own wavevectors."]}, "run_times": {"this_property": ["r²SCAN relaxation in a fixed cell, 3 runs (29 atoms, 7×7×7 k-mesh): from 20 s (3 steps) to 33 s (4 steps) on 16 vCPUs (AMD EPYC), summing to 75 s.", "r²SCAN DFPT Γ-point phonons with their ground state, 3 runs (29 atoms, 7×7×7 k-mesh): 2.9 to 4.5 h each on 16 vCPUs (AMD EPYC), summing to 11 h.", "Together these used 181 vCPU-hours."]}}